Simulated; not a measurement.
{"film": "amorphous In–Ga oxide (In:Ga = 1:2)", "defect": "an oxygen vacancy", "series": "Oxygen vacancies in amorphous In–Ga oxide (In:Ga = 1:2), from site to site", "method": "Plane-wave PAW DFT in our DFT code, at the one k-point (¼, ¼, ¼) and at the film's own fixed lattice. r²SCAN found the structures, with the middle of a smooth cutoff at 330 eV in the searches and then at 540 eV. HSE06, DD-PBE0 and HISS are single points at those structures, at 510 eV. DD-PBE0 has 1/ε∞ = 0.284 of exact exchange, by the film's calculated ε∞, and HISS is a double range-separated hybrid. An even number of electrons was relaxed without spin, and then tested for a lower magnetic state in r²SCAN, but in the hybrids only at saddles with a narrow gap. \"HSE06, relaxed\" is no single point, but has each structure converged again in HSE06. At each charge DFT relaxed starting structures about the site, and for a full shell that stayed there a learned potential proposed more. The lowest form at the site was taken, which needn't be the lowest in the cell. Where hops were searched, it then settled, step by step, into any lower minimum that it reaches with its electrons kept, either over less than 0.2 eV or, if that minimum is no hop away, by a way no higher than its lowest hop. Values are for the settled form unless they say otherwise. A vacancy lies at that O site of the perfect film which is left over when all O are matched to those by the least movement, so it can move while trapped electrons stay on some of the same metals. An ionised one often settles at another site, and its main level then includes that move. Annealing, which wasn't done, would let an ionised one find lower sites and the glass close up further about it, and so raise its levels. A formation energy has the Fermi level at the conduction edge, counts O from ½O₂ and H from ½H₂ at rest, and has Kumagai and Oba's correction for a charge's images. A level (q/q′) is the Fermi level at which those charges tie. Levels are counted from the same method's conduction edge in the perfect cell, with its atoms at rest, so a negative one is in the gap and a positive one in the band. That edge is at Γ, from a 2×2×2 mesh. Electrons that spread over more than a quarter of the atoms are the band's, and give no value. Atoms' shares and charges, lengths and harmonic wavenumbers are r²SCAN's. A free energy adds the ideal gas and three modes for each atom that comes or goes, and no other change in the film's vibrations or edges. To see whether the glass itself had relaxed, each full shell's form was undone, with any missing O put back in the best of up to 25 holes. A form one hop away wasn't, and may include such a gain. It's the end of one of the lowest few hops, and others may end lower. In, Ga and Zn count as bonded to O within 2.65, 2.35 and 2.5 Å, and to H within 2.45, 2.2 and 2.25. A bond to O is broken or made if it passes that by 0.15 Å on both sides. Coordinates are in Å from the O, the vacant site, the H or the middle of two H.", "film's_making": "The film is modelled by 8 cubic, periodic and stoichiometric cells of 180 atoms, with no surface and no hydrogen of their own. A learned potential cooled each from a melt, at 10 K/ps from 1,900 to 700 K, at no pressure. r²SCAN relaxed the cells to zero pressure, though a cube keeps a shear stress of about 1 GPa, and aged them: it put a vacancy (neutral, and +2) or a proton at each O, or a hydride beside each metal atom, relaxed, undid that and relaxed again, and kept any form that was over 0.04 eV lower with no O–O or metal–metal bond. A wider search can still find lower ones. A sputtered or ALD film isn't made so, and its structure may differ.", "known_errors": "At 34 sites r²SCAN's search was repeated with twice the effort and another seed. Of their 60 forms, 49 kept their energy within 0.05 eV. Seven came out lower, by up to 0.4 eV (about 30% of r²SCAN's gap), and four higher, by up to 0.75. Forms in five compositions were relaxed again in cells eight times as large, in r²SCAN at the lower cutoff and with no new search. Some bare vacancies then gave their electrons to the band, and fell by 0.4 to 1.5 eV (30% of r²SCAN's gap or more), so the small cell can hold forms that a film wouldn't. They were all three neutral ones whose filled level lay within 0.3 eV of the conduction edge, three of 13 from there to 0.7, and seven of nine at +1 within 0.6, but none of 13 deeper forms. With electrons kept at the defect, 39 levels moved by 0.05 eV (root mean square; 4% of that gap), and 81 formation energies by 0.06, but 20 others, in which more than five atoms move over 0.5 Å, by 0.18 (15%). At the same structures, 16 r²SCAN levels differed in VASP by 0.04 eV, and 40 formation energies by 0.07 (root mean squares; 3 and 5% of the gap). From each method's conduction edge, 29 levels lay on average 0.57 eV higher in r²SCAN than in the RPA with G₀W₀'s edge, and 0.40 higher in HSE06 (19 and 14% of G₀W₀'s gap). DD-PBE0's and HISS's differed from the RPA's by 2 and 5% of it (root mean squares), though their gaps are 17% wider. Where the ionised vacancy barely stays at its site, how far it settles depends on the search. ", "lab_check": "We found no measured thermodynamic level or formation energy of this defect in an amorphous film, so those and their trends with composition are unchecked. In crystalline ZnO, each method makes the vacancy deep, with no stable +1 charge, as is observed. Its filled level's depth there was 32% (1.0 eV) less than its absorption peak's energy in HSE06, which misses our bar of 0.8 eV, and 9 to 11% less in DD-PBE0 and HISS. With no bar set, 53 neutral vacancies' filled levels in amorphous InGaZnO₄ were compared with the mean optical depths of states in two sorts of transistor, which were put down to vacancies only by comparison with DFT. On average HSE06's were 17 and 31% too shallow, DD-PBE0's 36 and 13% too deep, and HISS's within 15%. HSE06's gap of amorphous InGaZnO₄ is 21% under measured ones, and DD-PBE0's and HISS's are 8 to 9% over.", "cell": {"atoms": "In24 Ga48 O108", "side_Å": 13.07, "film's_density_g/cm³": 5.82}, "site": "cell 6, site 135 (Ga3), an O that was chosen at random, apart from its cell's others", "that_O_in_the_perfect_film": {"its_metals_(and_how_many_O_each_has)": "Ga at 1.85 Å (4 O), Ga at 1.92 Å (4 O), Ga at 1.94 Å (5 O)", "Bader_charge_e": -1.33, "electron's_potential_energy_over_the_mean_at_O_eV": -0.3, "atoms_within_3.5_Å_xyz": "O 0.00 0.00 0.00; Ga 0.24 -0.78 1.66; Ga 0.52 -1.22 -1.39; Ga -1.60 1.03 -0.37; O -0.12 2.54 -0.86; O -1.00 -0.76 -2.38; O -1.67 1.86 1.27; O 0.54 -2.74 -0.34; O -1.19 -1.96 1.74; O 2.16 -0.61 -1.83; In 1.99 2.26 -0.43; O 1.94 -1.08 2.16; O -3.07 -0.27 -0.47; O -0.43 0.15 3.18; O 1.28 2.87 1.45"}, "cell's_gap_eV": {"r²SCAN": 1.98, "HSE06": 3.03, "DD-PBE0": 4.06, "HISS": 4.0, "HSE06, relaxed": 3.09}, "calculated_static_permittivity_in_the_correction": 12.8, "charges": [{"charge": "+2", "starting_structures": "28, of which 8 went to another place or bonding", "has_settled_at_another_O_site": {"its_metals_(and_how_many_O_each_has)": "Ga at 1.95 Å (5 O), Ga at 2.06 Å (5 O), In at 2.17 Å (6 O), In at 2.25 Å (7 O)", "Bader_charge_e": -1.31, "electron's_potential_energy_over_the_mean_at_O_eV": 0.45}, "from_the_chosen_site_Å": 5.13, "film's_change": {"furthest_move": "O by 2.73 Å", "move_over_0.5_Å": "3 O and 1 In", "bonds_broken": "4 In–O and 2 Ga–O", "bonds_made": "2 In–O and 3 Ga–O"}, "atoms_within_3.5_Å_xyz": "O 1.56 -1.08 0.85; O -0.78 1.07 1.80; Ga 0.45 -2.28 0.10; In 1.30 0.75 1.85; Ga -1.86 1.47 0.37; In 1.12 -0.15 -2.16; O -0.03 -1.83 -1.62; O -2.42 -0.05 -0.51; O 1.86 1.91 0.07; O -0.98 2.65 -0.73; O -0.83 0.41 -2.94; O -1.07 -2.75 1.08; Ga -2.22 -0.59 -2.30", "formation_energy_eV": {"r²SCAN": 2.49, "HSE06": 2.56, "DD-PBE0": 3.44, "HISS": 3.39, "HSE06, relaxed": 2.62}, "of_which_the_images'_correction_in_r²SCAN_eV": 0.37, "formation_energy_at_the_chosen_site,_before_it_settles_eV": {"r²SCAN": 3.05, "HSE06": 3.27, "DD-PBE0": 4.2, "HISS": 4.39, "HSE06, relaxed": 3.32}}, {"charge": "+1", "starting_structures": "8, of which 7 gave electrons to the conduction band", "trapped_electrons": {"of_the_highest_filled_level": "Ga with 3 O has 18% (and gains 0.34 e), Ga with 4 O has 17% (and gains 0.30 e)", "closest_of_those_metals": "Ga–Ga at 2.91 Å, against 3.09 in the perfect film"}, "film's_change": {"furthest_move": "O by 1.01 Å", "move_over_0.5_Å": "2 O", "bonds_broken": "1 Ga–O", "bonds_made": "2 Ga–O"}, "trapped_electrons'_Kohn–Sham_level_eV": {"r²SCAN": -0.55, "HSE06": -1.06, "DD-PBE0": -1.97, "HISS": -1.61, "HSE06, relaxed": -1.15}, "formation_energy_eV": {"r²SCAN": 4.62, "HSE06": 4.72, "DD-PBE0": 5.25, "HISS": 5.62, "HSE06, relaxed": 4.75}, "of_which_the_images'_correction_in_r²SCAN_eV": 0.1}, {"charge": "0", "starting_structures": "31, of which 4 gave electrons to the conduction band", "trapped_electrons": {"of_the_highest_filled_level": "Ga with 3 O has 25% (and gains 0.71 e), In with 4 O has 16% (and gains 0.42 e)", "closest_of_those_metals": "Ga–In at 2.78 Å, against 4.09 in the perfect film"}, "film's_change": {"furthest_move": "Ga by 1.07 Å", "move_over_0.5_Å": "3 Ga, 1 In and 1 O", "bonds_broken": "2 In–O and 1 Ga–O", "bonds_made": "2 Ga–O"}, "atoms_within_3.5_Å_xyz": "Ga 0.44 -0.36 1.42; In 1.57 1.51 -0.29; O -1.08 -1.59 1.40; O -1.41 1.60 1.19; O -0.99 -0.79 -2.34; Ga 0.54 -1.84 -2.03; O 0.54 -2.80 -0.43; O 2.04 -0.77 -1.92; Ga -2.61 1.32 -0.11; O 0.00 2.81 -0.90; O 1.97 -1.15 2.20; O -0.30 0.21 3.20; Ga -1.35 -3.12 0.41; O -3.39 -0.32 -0.52; O 1.26 2.87 1.46", "trapped_electrons'_Kohn–Sham_level_eV": {"r²SCAN": -0.82, "HSE06": -1.43, "DD-PBE0": -2.35, "HISS": -1.98, "HSE06, relaxed": -1.55}, "formation_energy_eV": {"r²SCAN": 3.61, "HSE06": 3.38, "DD-PBE0": 3.45, "HISS": 3.8, "HSE06, relaxed": 3.38}}], "level_(+2/0)_from_the_conduction_edge_eV": {"r²SCAN": 0.56, "HSE06": 0.41, "DD-PBE0": 0.01, "HISS": 0.21, "HSE06, relaxed": 0.38}, "stable_charge_at_the_conduction_edge,_before_any_hop": {"r²SCAN": "+2", "HSE06": "+2", "DD-PBE0": "+2", "HISS": "+2", "HSE06, relaxed": "+2"}, "those_methods_agree_on_it": true, "levels_with_every_charge_at_the_chosen_site_eV": {"(+2/0)": {"r²SCAN": 0.28, "HSE06": 0.06, "DD-PBE0": -0.37, "HISS": -0.29, "HSE06, relaxed": 0.03}, "(+2/+1)": {"r²SCAN": 1.58, "HSE06": 1.45, "DD-PBE0": 1.05, "HISS": 1.23, "HSE06, relaxed": 1.43}, "(+1/0)": {"r²SCAN": -1.01, "HSE06": -1.34, "DD-PBE0": -1.8, "HISS": -1.82, "HSE06, relaxed": -1.37}}, "correlation_energy_U_there,_the_second_electron's_level_less_the_first's_eV": {"r²SCAN": -2.59, "HSE06": -2.79, "DD-PBE0": -2.85, "HISS": -3.05, "HSE06, relaxed": -2.8}, "notes": ["At charge +1, in r²SCAN, the highest filled level lies over the conduction edge or within 0.6 eV of it, so in a larger cell the band may take its electrons.", "At charge +1, the program warns of unconfirmed_state in HSE06, DD-PBE0 and HISS."], "note_on_the_runs": "A run of rough relaxations has up to four, with the time of all and the steps of the longest.", "run_times": ["rough r²SCAN relaxations of a search, in our DFT code, 40 runs (179 to 180 atoms): 92 to 3,173 s each on 4 vCPUs (AMD EPYC, Intel Xeon).", "relaxations with a learned potential, and not DFT, 2 runs (179 atoms): 8 s each on one shared H100.", "r²SCAN relaxation and single point, in our DFT code, 6 runs (179 to 180 atoms): 217 to 611 s each on 8 vCPUs (AMD EPYC, Intel Xeon).", "single points in HSE06, DD-PBE0, HISS, with the search for lower states, in our DFT code, 4 runs (179 atoms): 42 to 238 s each on one H100.", "HSE06 relaxation and single point, in our DFT code, 5 runs (179 to 180 atoms): 22 to 82 s each on one H100.", "the molecule O₂ in each method, in our DFT code (2 atoms): 44 s on one H200.", "r²SCAN force constants by finite differences, in our DFT code (180 atoms): 420 s on 8 vCPUs (Intel Xeon).", "single points in HSE06, DD-PBE0, HISS, with the search for lower states, in our DFT code (180 atoms): 1,153 s on 16 vCPUs (Intel Xeon).", "single points in r²SCAN, HSE06, DD-PBE0, HISS, with the search for lower states, in our DFT code (180 atoms): 3,346 s on 32 vCPUs (AMD EPYC).", "single points in HSE06, with the search for lower states, in our DFT code (180 atoms): 42 s on one H100."]}